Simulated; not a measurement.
{"formula": "CoNb2O6", "space_group": "Pbcn", "property": "phonon spectrum", "method": {"name": "harmonic phonons by finite displacements in r²SCAN+U", "program": "The DFT code for the forces and phonopy 4.13 for the interpolation, with our own scripts for the force constants and sums", "known_error": "In our tests of r²SCAN on magnetic insulators, mostly with a U, the highest optical frequency at Γ, without any longitudinal shift, was typically 1% from the measured one and at worst 35% (17 crystals), and the entropy, which lacks the spins' part, up to 22% too low (4)."}, "notes": ["The force constants are from frozen waves at 12 distinct wavevectors, on a superlattice that is at least 11 Å across.", "The LO–TO splitting is from Born charges and ε∞ found by perturbation theory with PBEsol+U, on the crystal as relaxed in PBEsol+U, with a U of 3.32 eV on Co, so the longitudinal modes and the highest frequency are less sure than the rest.", "The sums over the modes are given whether or not the crystal survives to each temperature, and leave out anharmonicity, thermal expansion and the spins' part.", "An instability between the calculated wavevectors could be missed, as could a weak one to a uniform strain.", "The Debye temperature is that of a Debye spectrum with the same mean frequency, and can lie far from the usual one, which rests on the sound waves.", "The dispersion's lines are in the reciprocal axes of the conventional cell, and run from Γ up to the wave that doubles the primitive cell. A point with * is interpolated, which is least sure for the lowest branches, and can make a real mode imaginary. At ζ = 0 the longitudinal modes have their shift for that direction. Only the lowest and the highest modes are listed, and … stands for the rest.", "Wavevectors q are in the reciprocal axes of the conventional cell.", "The remaining notes are on the crystal's structure and ground state.", "In our tests on oxides, the gap in r²SCAN with a U missed measured ones by 0.5 eV on average, and was about as often too wide as too narrow.", "r²SCAN+U can choose the wrong magnetic order, or give one to a crystal that really has none."], "caution": "The crystal's structure or ground state is in some doubt; see the notes after the results.", "values": {"has_imaginary_modes": false, "highest_frequency_cm-1": 877, "optical_frequencies_at_gamma_cm-1": [73, 79, 84, 104, 126, 127, 138, 140, 144, 149, 150, 155, 162, 168, 181, 185, 190, 191, 194, 194, 196, 199, 203, 209, 210, 213, 220, 222, 229, 235, 237, 237, 239, 240, 244, 249, 251, 261, 265, 266, 271, 275, 277, 283, 288, 289, 290, 300, 303, 305, 314, 315, 330, 330, 333, 336, 341, 344, 345, 366, 381, 391, 392, 401, 405, 405, 409, 417, 435, 439, 440, 449, 449, 451, 456, 474, 478, 479, 483, 485, 514, 518, 528, 558, 561, 562, 587, 605, 611, 621, 636, 655, 664, 670, 687, 702, 792, 802, 812, 818, 821, 823, 844, 872, 875], "frequencies_at_zone_boundary_cm-1": {"q = (1/2, 0, 0)": [41, 41, 46, 46, 75, 75, 109, 109, 128, 128, 143, 143, 151, 151, 159, 159, 184, 184, 185, 185, 197, 197, 200, 200, 202, 202, 203, 203, 223, 223, 230, 230, 235, 235, 237, 237, 249, 249, 254, 254, 260, 260, 274, 274, 280, 280, 285, 285, 290, 290, 301, 301, 305, 305, 329, 329, 331, 331, 336, 336, 345, 345, 380, 380, 391, 391, 403, 403, 407, 407, 426, 426, 438, 438, 448, 448, 458, 458, 477, 477, 485, 485, 506, 506, 516, 516, 560, 560, 595, 595, 601, 601, 631, 631, 660, 660, 697, 697, 796, 796, 817, 817, 817, 817, 845, 845, 873, 873], "q = (0, 1/2, 0)": [84, 84, 95, 95, 100, 100, 116, 116, 128, 128, 135, 135, 155, 155, 159, 159, 174, 174, 197, 197, 198, 198, 208, 208, 209, 209, 216, 216, 220, 220, 223, 223, 234, 234, 243, 243, 253, 253, 257, 257, 260, 260, 260, 260, 268, 268, 291, 291, 300, 300, 305, 305, 318, 318, 328, 328, 343, 343, 344, 344, 357, 357, 377, 377, 399, 399, 403, 403, 406, 406, 419, 419, 429, 429, 439, 439, 447, 447, 482, 482, 505, 505, 526, 526, 530, 530, 538, 538, 598, 598, 624, 624, 625, 625, 642, 642, 690, 690, 743, 743, 789, 789, 840, 840, 851, 851, 868, 868], "q = (1/2, 1/2, 0)": [86, 86, 93, 93, 100, 100, 119, 119, 122, 122, 141, 141, 150, 150, 163, 163, 174, 174, 192, 192, 202, 202, 207, 207, 211, 211, 216, 216, 219, 219, 223, 223, 240, 240, 240, 240, 251, 251, 256, 256, 259, 259, 264, 264, 270, 270, 286, 286, 293, 293, 317, 317, 320, 320, 329, 329, 331, 331, 350, 350, 354, 354, 381, 381, 396, 396, 404, 404, 405, 405, 417, 417, 435, 435, 437, 437, 449, 449, 480, 480, 501, 501, 526, 526, 534, 534, 538, 538, 600, 600, 614, 614, 637, 637, 640, 640, 686, 686, 745, 745, 789, 789, 840, 840, 851, 851, 868, 868], "q = (0, 0, 1/2)": [96, 96, 99, 99, 100, 100, 114, 114, 128, 128, 141, 141, 144, 144, 154, 154, 158, 158, 191, 191, 192, 192, 207, 207, 215, 215, 217, 217, 225, 225, 232, 232, 237, 237, 250, 250, 255, 255, 256, 256, 262, 262, 265, 265, 274, 274, 286, 286, 294, 294, 305, 305, 322, 322, 327, 327, 342, 342, 344, 344, 356, 356, 362, 362, 370, 370, 377, 377, 413, 413, 422, 422, 426, 426, 433, 433, 462, 462, 472, 472, 492, 492, 497, 497, 533, 533, 550, 550, 584, 584, 599, 599, 656, 656, 678, 678, 725, 725, 749, 749, 811, 811, 828, 828, 843, 843, 857, 857], "q = (1/2, 0, 1/2)": [97, 97, 97, 97, 108, 108, 108, 108, 131, 131, 131, 131, 149, 149, 149, 149, 175, 175, 175, 175, 203, 203, 203, 203, 215, 215, 215, 215, 229, 229, 229, 229, 242, 242, 242, 242, 256, 256, 256, 256, 268, 268, 268, 268, 277, 277, 277, 277, 299, 299, 299, 299, 324, 324, 324, 324, 343, 343, 343, 343, 359, 359, 359, 359, 374, 374, 374, 374, 414, 414, 414, 414, 432, 432, 432, 432, 467, 467, 467, 467, 494, 494, 494, 494, 540, 540, 540, 540, 593, 593, 593, 593, 665, 665, 665, 665, 739, 739, 739, 739, 817, 817, 817, 817, 852, 852, 852, 852], "q = (0, 1/2, 1/2)": [121, 121, 121, 121, 125, 125, 125, 125, 138, 138, 138, 138, 148, 148, 148, 148, 163, 163, 163, 163, 182, 182, 182, 182, 220, 220, 220, 220, 235, 235, 235, 235, 248, 248, 248, 248, 258, 258, 258, 258, 266, 266, 266, 266, 292, 292, 292, 292, 301, 301, 301, 301, 333, 333, 333, 333, 351, 351, 351, 351, 362, 362, 362, 362, 381, 381, 381, 381, 418, 418, 418, 418, 427, 427, 427, 427, 464, 464, 464, 464, 472, 472, 472, 472, 552, 552, 552, 552, 576, 576, 576, 576, 682, 682, 682, 682, 719, 719, 719, 719, 813, 813, 813, 813, 853, 853, 853, 853], "q = (1/2, 1/2, 1/2)": [122, 122, 122, 122, 125, 125, 125, 125, 134, 134, 134, 134, 153, 153, 153, 153, 162, 162, 162, 162, 181, 181, 181, 181, 223, 223, 223, 223, 230, 230, 230, 230, 247, 247, 247, 247, 259, 259, 259, 259, 269, 269, 269, 269, 285, 285, 285, 285, 305, 305, 305, 305, 333, 333, 333, 333, 351, 351, 351, 351, 362, 362, 362, 362, 381, 381, 381, 381, 417, 417, 417, 417, 427, 427, 427, 427, 465, 465, 465, 465, 470, 470, 470, 470, 552, 552, 552, 552, 577, 577, 577, 577, 681, 681, 681, 681, 720, 720, 720, 720, 813, 813, 813, 813, 853, 853, 853, 853]}, "dispersion_cm-1": {"(ζ, 0, 0)": {"ζ = 0": [0, 0, 0, 73, 79, 84, 104, 126, 127, 138, 140, 144, 149, 150, 155, 162, 168, "…", 821, 835, 843, 872, 875], "ζ = 1/4*": [21, 24, 39, 60, 67, 95, 108, 114, 120, 139, 141, 142, 150, 151, 155, "…", 820, 839, 846, 872, 875], "ζ = 1/2": [41, 41, 46, 46, 75, 75, 109, 109, 128, 128, 143, 143, 151, 151, 159, 159, 184, 184, 185, 185, 197, 197, 200, 200, 202, 202, 203, 203, 223, 223, "…", 796, 796, 817, 817, 817, 817, 845, 845, 873, 873]}, "(0, ζ, 0)": {"ζ = 0": [0, 0, 0, 73, 79, 84, 104, 127, 132, 138, 140, 144, 149, 150, 155, 162, 168, "…", 823, 843, 844, 872, 875], "ζ = 1/4*": [47, 52, 74, 79, 84, 94, 110, 125, 129, 131, 139, 142, 149, 149, 161, "…", 842, 844, 846, 869, 871], "ζ = 1/2": [84, 84, 95, 95, 100, 100, 116, 116, 128, 128, 135, 135, 155, 155, 159, 159, 174, 174, 197, 197, 198, 198, 208, 208, 209, 209, 216, 216, 220, 220, "…", 743, 743, 789, 789, 840, 840, 851, 851, 868, 868]}, "(0, 0, ζ)": {"ζ = 0": [0, 0, 0, 73, 79, 84, 104, 126, 127, 138, 140, 144, 149, 153, 155, 163, 168, "…", 821, 823, 866, 872, 875], "ζ = 1/4": [59, 63, 84, 85, 98, 104, 108, 128, 132, 143, 146, 150, 151, 152, 158, "…", 823, 832, 850, 863, 876], "ζ = 1/2": [96, 96, 99, 99, 100, 100, 114, 114, 128, 128, 141, 141, 143, 143, 154, 154, 158, 158, 191, 191, 192, 192, 207, 207, 215, 215, 217, 217, 225, 225, "…", 749, 749, 811, 811, 828, 828, 843, 843, 857, 857]}}, "density_of_states": {"bin_width_cm-1": 50, "percent_of_modes": [0, 3, 8, 9, 12, 12, 9, 7, 8, 6, 3, 4, 2, 3, 2, 1, 4, 3]}, "mean_frequency_cm-1": 373, "mean_frequency_by_element_cm-1": {"Co": 196, "Nb": 250, "O": 443}, "debye_temperature_of_the_mean_frequency_K": 715, "widest_gap_cm-1": 0, "zero_point_energy_meV_per_atom": 69.3, "vibrational_free_energy_meV_per_atom": {"50 K": 69, "100 K": 68, "200 K": 60, "298 K": 45, "600 K": -37, "1000 K": -200}, "vibrational_entropy_J_per_K_mol_atoms": {"50 K": 0.8, "100 K": 3.8, "200 K": 11.4, "298 K": 18.1, "600 K": 32.9, "1000 K": 45.0}, "isochoric_heat_capacity_J_per_K_mol_atoms": {"50 K": 2.1, "100 K": 7.2, "200 K": 14.8, "298 K": 18.8, "600 K": 23.0, "1000 K": 24.2}, "isochoric_specific_heat_at_298_K_J_per_g_K": 0.497, "mean_on_site_force_constant_N_per_m": {"Co": 154, "Nb": 505, "O": 222}, "rms_displacement_along_one_axis_at_298_K_Å": {"Co": 0.073, "Nb": 0.062, "O": 0.078}, "rms_displacement_along_one_axis_at_0_K_Å": {"Co": 0.041, "Nb": 0.032, "O": 0.055}, "rms_displacement_by_axis_at_298_K_Å": {"Co": {"a": 0.078, "b": 0.074, "c": 0.068}, "Nb": {"a": 0.063, "b": 0.063, "c": 0.059}, "O": {"a": 0.079, "b": 0.079, "c": 0.075}}}, "structure": {"cell": {"a": 14.157, "b": 5.744, "c": 5.046}, "sites": [["Co", "4c", 0, 0.1588, 0.25], ["Nb", "8d", 0.1598, 0.3188, 0.7482], ["O", "8d", 0.0789, 0.1188, 0.907], ["O", "8d", 0.0958, 0.3947, 0.425], ["O", "8d", 0.2445, 0.3753, 0.0773]], "relaxed_in": "r²SCAN+U (U = 2.3 eV on Co)", "starting_structure": "a measured one from the Crystallography Open Database"}, "ground_state": {"method": "r²SCAN+U", "program": "dft", "energy_above_hull_meV_per_atom": 0, "magnetic_order": "ferromagnetic", "kind_of_order_is_decided_in_this_method": false}, "notes_on_the_results": {"notes": ["The optical frequencies at Γ are without the shift of the longitudinal modes, which takes none above the highest.", "The zone's boundary is listed only where a wave doubles the cell. The softest mode there has 57% of its kinetic energy on Nb, 27% on O and 16% on Co, and moves the atoms mostly along b.", "The spectrum has no gap wider than 6 cm⁻¹.", "The forces are those of its calculated ferromagnetic order at 0 K.", "The remaining notes are on the crystal's structure and ground state.", "The magnetic order is undecided, since the lowest states are too close to rank with confidence.", "The gap depends on the order: in r²SCAN+U and on the same k-points, another state, with opposed spins and no net moment, has a gap that is 0.14 eV wider."]}, "run_times": {"this_property": ["r²SCAN+U single point, 183 runs (spin-polarised): from 38 s (36 atoms, 64 k-points) to 29 min (144 atoms, 16 k-points) on 16 vCPUs, summing to 17 h.", "PBEsol+U single point, 2 runs (36 atoms, 24 k-points, spin-polarised): 39 s each on 4 vCPUs.", "PBEsol+U single point (36 atoms, 100 k-points, spin-polarised): 19 s on 16 vCPUs (AMD EPYC).", "PBEsol+U search for the lowest filling of the orbitals (36 atoms, 9 k-points, spin-polarised, light settings): 5.8 min on 4 vCPUs (AMD EPYC).", "PBEsol+U relaxation (36 atoms, 24 k-points, spin-polarised, 7 steps): 22 s on 16 vCPUs (AMD EPYC).", "PBEsol+U single point with band energies, 3 runs (36 atoms, 100 k-points, spin-polarised): from 34 s (bands at 49 k-points) to 3.0 min (bands at 7 k-points) on 16 vCPUs, summing to 4.1 min.", "PBEsol+U DFPT permittivity and Born charges with their ground state (36 atoms, 40 k-points, 160-point k-mesh for the field's response in a reduced basis, spin-polarised): 11 min on 16 vCPUs (AMD EPYC).", "phonopy, phonon spectrum and thermal properties from given force constants (36 atoms): 10 s on 4 vCPUs (AMD EPYC).", "phonopy, phonon density of states from given force constants (36 atoms): 4 s on 4 vCPUs (AMD EPYC).", "phonopy, phonon dispersion from given force constants (36 atoms): 3 s on 4 vCPUs (AMD EPYC).", "Together these used 274 vCPU-hours."]}}